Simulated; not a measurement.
{"formula": "LiPuI4", "space_group": "P2/m", "property": "relaxed structure and formation energy", "method": {"name": "r²SCAN+rVV10", "program": "dft", "known_error": "On compounds of Pa to Cm in our tests, with or without rVV10, it missed over 50 measured formation enthalpies by 0.07 to 0.08 eV per atom and 147 volumes by 2.2% on average. Its competing phases and elements may have used any of our builds."}, "notes": ["A learned potential took the relaxation's first steps, and DFT finished it. No distortion of lower symmetry was looked for, except any that an order of spins or orbitals brings, so the crystal may be unstable against one.", "The values with spin–orbit coupling rest on a further run, with no atom moved and the spins started along c. All the others leave it out. With Pa to Cm we haven't tested the coupling's effect on the formation energy against measurement, and it can differ much between functionals and between programs.", "In our tests the cohesive energies of Th to Cm missed by up to 1 eV per atom.", "The density takes Pu's mass number as 244.", "A label such as I1 counts that element's sites, in the structure's order.", "The formation energy is relative to bcc Li, distorted δ-Pu (not its usual form, antiferromagnetic in r²SCAN+rVV10, unlike the real metal) and solid I₂.", "Our list of phases has no other structure of this formula, so none was compared.", "A partly filled 5f shell has several states in r²SCAN, and a calculation can end in one that is up to 0.1 eV per atom above the lowest, with another gap and another ranking of the magnetic orders.", "The moments on plutonium are the spins alone, without the orbital moment, which opposes the spin and is usually as large or larger. The real moments on plutonium, and their order, may be quite different, or they may vanish. With five 5f electrons plutonium's real moment is about 1 μB at most, and with six it is zero, so a larger spin here doesn't mean a larger real moment.", "Plutonium has no stable isotope, so this crystal is radioactive.", "Its gap is called direct or indirect in the zone of the magnetic cell, which is twice as large as the crystal's primitive cell and folds its bands. r²SCAN puts the filled 5f levels of plutonium too high and the empty ones too low, so the real gap may be much wider than r²SCAN's, as it was by 1.5 to 2 eV in our tests of three dioxides.", "With spin–orbit coupling a gap in r²SCAN+rVV10 is usually too narrow, so it needn't be nearer the real one than the gap without.", "r²SCAN+rVV10 can choose the wrong magnetic order, or give one to a crystal that really has none."], "structure": {"cell": {"a": 6.9, "b": 4.446, "c": 7.437, "beta": 91.21}, "sites": [["Li", "1a", 0, 0, 0], ["Pu", "1f", 0, 0.5, 0.5], ["I", "2m", 0.2609, 0, 0.673], ["I", "2n", 0.2432, 0.5, 0.1628]], "relaxed_in": "r²SCAN+rVV10", "before_relaxation": {"source": "a calculated one from the Alexandria database", "space_group": "P2/m", "cell": {"a": 7.499, "b": 4.442, "c": 7.617, "beta": 92.46}, "sites": [["Li", "1a", 0, 0, 0], ["Pu", "1f", 0, 0.5, 0.5], ["I", "2m", 0.24, 0, 0.6747], ["I", "2n", 0.2197, 0.5, 0.1704]]}}, "values": {"formation_energy_eV_per_atom": -1.384, "energy_above_hull_meV_per_atom": 20, "cohesive_energy_eV_per_atom": 3.24, "band_gap_eV": 1.0, "gap_is_direct": true, "least_direct_gap_eV": 1.0, "density_g_per_cm3": 5.52, "volume_Å3_per_atom": 38.01, "magnetic_order": "antiferromagnetic", "kind_of_order_is_decided_in_this_method": true, "net_moment_μB_per_formula_unit": 0.0, "formation_energy_with_spin_orbit_eV_per_atom": -1.354, "band_gap_with_spin_orbit_eV": 0.8, "dimensions_of_bonding": 2, "is_polar": false, "nearest_neighbours_Å": {"Li–I": 3.02, "Pu–I": 3.05}, "neighbours": {"Li": "6 I (4 at 3.02 and 2 at 3.06 Å) [LiI₆ octahedron, angles 85 to 95°]", "Pu": "6 I (2 at 3.05 and 4 at 3.12 Å) [PuI₆ octahedron]", "I1": "1 Li at 3.06 Å and 2 Pu at 3.12 Å", "I2": "2 Li at 3.02 Å and 1 Pu at 3.05 Å"}, "lowest_mixture_of_other_formulas": [{"formula": "PuI3", "space_group": "Cmcm", "share_of_atoms": 0.667, "formation_energy_eV_per_atom": -1.423, "structure_is_from": "the Materials Project"}, {"formula": "LiI", "space_group": "Fm-3m", "share_of_atoms": 0.333, "formation_energy_eV_per_atom": -1.365, "structure_is_from": "the Materials Project"}], "energy_above_that_mixture_meV_per_atom": 20}, "notes_on_the_results": {"notes": ["The hull is built from a list of measured and predicted phases of these elements, in the same method. Most of those were relaxed by a learned potential and then loosely by DFT, which in a few left the potential's cell as it was. Where a further search of such a phase's structure and magnetic order ended lower and lowers the hull, that result counts.", "The lowest orders that were compared lie within 1 meV per magnetic atom of each other, so in this method the crystal would order only below about 10 K, if at all, unless other pairs of spins couple more strongly.", "Through its 6 I, Li shares edges with 2 Li and 4 Pu. Through its 6 I, Pu shares edges with 4 Li and 2 Pu.", "The strongest bonds, judged by their lengths, form layers, and the shortest contact between those is I–I at 4.23 Å."]}, "run_times": {"relaxation_and_ground_state": ["The learned potential PET-OMat, first guess at the structure, which DFT may not use (6 atoms): 7 s on 4 vCPUs (AMD EPYC).", "r²SCAN+rVV10 single point, 12 runs (spin-polarised): from 39 s (6 atoms, 48 k-points, light settings) to 3.6 min (12 atoms, 24 k-points, light settings) on 4 vCPUs (Intel Xeon), summing to 16 min.", "r²SCAN+rVV10 single point, 7 runs (spin-polarised): from 9 s (12 atoms, 36 k-points, light settings) to 36 s (12 atoms, 40 k-points, light settings) on 16 vCPUs, summing to 2.8 min.", "r²SCAN+rVV10 relaxation, 5 runs (spin-polarised): from 25 s (6 atoms, 90 k-points, 2 steps) to 4.6 min (6 atoms, 72 k-points, 12 steps) on 16 vCPUs, summing to 9.3 min.", "r²SCAN+rVV10 single point with band energies, 3 runs (12 atoms, spin-polarised): from 41 s (18 k-points, bands at 13 k-points) to 89 s (90 k-points, bands at 66 k-points) on 16 vCPUs (Intel Xeon), summing to 3.3 min.", "r²SCAN+rVV10+SOC single point with band energies, 2 runs (12 atoms, 18 k-points): 8.0 min (bands at 13 k-points) and 31 min (with a search for the band edges over many further k-points) on 16 vCPUs (Intel Xeon).", "Together these used 16 vCPU-hours."]}}